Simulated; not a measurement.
{"formula": "HgCdSe2", "space_group": "Pmn2_1", "property": "electronic permittivity and Born charges", "method": {"name": "HSE06 perturbation theory, with the ions held, on the structure from r²SCAN+rVV10", "program": "dft", "known_error": "In our tests of HSE06 on 19 crystals without moments, the electronic permittivity was typically 2% from the measured one, and at worst 35% too low."}, "notes": ["The structure's stability wasn't tested in HSE06.", "The remaining notes are on the crystal's structure and ground state.", "With spin–orbit coupling a gap in r²SCAN+rVV10 is usually too narrow, so it needn't be nearer the real one than the gap without."], "caution": "Some of these results are doubtful; see the notes after them.", "values": {"electronic_permittivity": null, "refractive_index": null, "principal_refractive_indices": null, "birefringence": null, "reflectance_below_the_gap": null, "electronic_polarisability_Å3_per_formula_unit": null, "electronic_permittivity_tensor": null, "born_charges_e": null}, "structure": {"cell": {"a": 4.333, "b": 8.648, "c": 6.125}, "sites": [["Hg", "2a", 0, 0.1281, 0], ["Cd", "2a", 0, 0.6259, -0.0004], ["Se", "2a", 0, 0.3781, 0.2531], ["Se", "2a", 0, 0.8751, 0.2482]], "relaxed_in": "r²SCAN+rVV10", "starting_structure": "a calculated one from the Alexandria database"}, "ground_state": {"method": "r²SCAN+rVV10", "program": "dft", "energy_above_hull_meV_per_atom": 16, "magnetic_order": "none"}, "notes_on_the_results": {"notes": ["The numbers that follow are only as calculated, and are too unsure to count as results. The response to a field didn't converge with the k-points of our usual mesh, and no finer one was run.", "Electronic permittivity ε∞, with the ions held: 7.82 along a, 7.56 along b and 7.53 along c, with a mean of 7.64. Well below the gap and above the vibrations, the mean gives a refractive index of 2.764, and the birefringence is 0.052.", "Born charges in e, as means over directions: Hg +2.90, Cd +2.36, Se1 −2.54, Se2 −2.72.", "Where the gap without exact exchange is narrow or closed, as it is here, HSE06's electronic permittivity can be far off.", "Spin–orbit coupling closes the gap in r²SCAN+rVV10, so these values, which leave it out, may be far off.", "The remaining notes are on the crystal's structure and ground state.", "In r²SCAN+rVV10, a gap as narrow as this crystal's is often half the real one, or less."]}, "run_times": {"this_property": ["HSE06 single point (8 atoms, 36 k-points): 42 s on 16 vCPUs (Intel Xeon).", "HSE06 DFPT permittivity and Born charges with their ground state (8 atoms, 36 k-points): 27 min on 16 vCPUs (Intel Xeon).", "Together these used 7.3 vCPU-hours."]}}